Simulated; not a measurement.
{"formula": "InP", "crystal": "InP", "space_group": "F-43m", "property": "how much a point defect lowers the lattice thermal conductivity", "of": {"defect": "Fe between the atoms", "charge": 2, "unpaired_electrons": 4, "masses_amu": {"Fe": 55.8}, "1e20_per_cm3_as_percent_of_the_atoms": 0.26}, "method": {"programs": "VASP 6.6.1, with our own scripts for the relaxations and force constants", "steps": ["The defect's spin and starting structure were taken from a separate search of ours in VASP, among several structures. By that search's energies in r²SCAN+rVV10, set against HSE06's band edges, this is its stable charge for Fermi levels from 0 to 0.55 eV above the valence-band top, in a gap of 1.42 eV.", "The aim was to relax it in r²SCAN in supercells of 64 and 216 sites, and in HSE06 and PBEsol in 64, in a uniform background charge, and to take its force constants from moving the nearby atoms by ±0.02 Å, for its scattering of phonons. The runs have a cutoff of 420 eV and one k-point, away from Γ, but for r²SCAN's relaxation in the small supercell, which has 4 symmetric ones."], "sites_in_the_supercells": {"small": 64, "large": 216}}, "no_result": "Its force constants in r²SCAN, in the small supercell, leave one distortion unstable, but relaxing along that gained under 1 meV. So either its well is too flat for these force constants to resolve, or the single k-point has softened it, and no harmonic scattering rates can be given.", "structure": {"host": {"cell_in_Å": {"r²SCAN": {"a": 5.947}, "HSE06": {"a": 5.922}, "PBEsol": {"a": 5.932}}, "sites_in_r²SCAN": [["In", "4a", 0.0, 0.0, 0.0], ["P", "4c", 0.25, 0.25, 0.25]], "starting_structure": "a measured one from the Crystallography Open Database"}}, "notes": ["VASP prints its BRMIX warning once in a charged cell's first, rough run, since that starts from neutral atoms' density. That one is harmless."], "run_times": ["r²SCAN relaxation in VASP, 5 runs (65 atoms): 1,174 to 3,175 s each on 32 vCPUs (AMD EPYC, Intel Xeon).", "r²SCAN relaxation in VASP, 2 runs (65 atoms): 257 to 452 s each on 16 vCPUs (Intel Xeon).", "r²SCAN force constants in VASP, 4 runs (65 atoms): 2,021 to 2,793 s each on 16 vCPUs (AMD EPYC, Intel Xeon).", "the change in the force constants, and the supercell's stability, 2 runs: 2 s each on 4 vCPUs (AMD EPYC, Intel Xeon)."]}